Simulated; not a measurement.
{"formula": "Y4Te2SeS", "space_group": "P2/m", "property": "band gap", "method": {"name": "HSE06, without phonons or spin–orbit coupling, but for the values that name the coupling", "program": "dft", "known_error": "In our tests HSE06 closed several narrow gaps, of up to 0.3 eV, and an optical one of 0.75 eV. A zero can also be false where the real crystal has a lower symmetry."}, "notes": ["The calculation keeps the crystal's symmetry, so it could miss a gap that needs orbitals or charges to order, or atoms to pair."], "structure": {"cell": {"a": 7.186, "b": 4.114, "c": 7.307, "beta": 108.88}, "sites": [["Y", "2m", 0.2497, 0, 0.7102], ["Y", "2n", 0.2754, 0.5, 0.294], ["Te", "1a", 0, 0, 0], ["Te", "1e", 0.5, 0.5, 0], ["Se", "1f", 0, 0.5, 0.5], ["S", "1g", 0.5, 0, 0.5]], "relaxed_in": "r²SCAN+rVV10", "starting_structure": "a calculated one from the Alexandria database"}, "values": {"band_gap_eV": 0.0, "band_gap_with_spin_orbit_eV": 0.0}, "ground_state": {"method": "r²SCAN+rVV10", "program": "dft", "energy_above_hull_meV_per_atom": 40, "band_gap_eV": 0.0, "band_gap_with_spin_orbit_eV": 0.0, "magnetic_order": "none"}, "notes_on_the_results": {"notes": ["When HSE06 is made self-consistent with spin–orbit coupling, there is still no gap."]}, "run_times": {"this_property": ["HSE06 single point with band energies (8 atoms, 80 k-points, bands at 8 k-points): 25 s on 16 vCPUs (AMD EPYC).", "r²SCAN+SOC single point with band energies (8 atoms, 140 k-points, with a search for the band edges over many further k-points): 27 s on 16 vCPUs (AMD EPYC).", "HSE06+SOC single point with band energies (8 atoms, 80 k-points, bands at 4 k-points): 3.3 min on 16 vCPUs (AMD EPYC).", "r²SCAN single point (8 atoms, 48 k-points): 8 s on 4 vCPUs (AMD EPYC).", "r²SCAN single point (8 atoms, 420 k-points): 10 s on 16 vCPUs (AMD EPYC).", "r²SCAN single point with band energies (8 atoms, 240 k-points, bands at 324 k-points): 13 s on 16 vCPUs (AMD EPYC).", "Together these used 73 vCPU-minutes."]}}